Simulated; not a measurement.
{"formula": "C36H12F4N4", "space_group": "P-1", "property": "refractive index and optical absorption", "method": {"name": "r²SCAN+rVV10 by independent particles, moved to HSE06's gap, without excitons, local fields, phonons or spin–orbit coupling", "program": "dft", "known_error": "In our tests on three crystals of molecules or rare-gas atoms the refractive index was 6 to 9% too high, partly because their relaxed cells are denser than the measured ones."}, "notes": ["Local fields, which are strong in a molecule or a molecular ion, would lower the index most along its bonds, and can halve the birefringence.", "The onsets rest on HSE06's gap, which is too narrow in such crystals, and leave out excitons, which lower a real edge and so take back much of that error, or reverse it. In our two tests, that gap lay 0.3 and 0.4 eV above the measured edge of absorption.", "Coordinates of k are in the reciprocal axes of the conventional cell."], "caution": "Some of these results are doubtful; see the notes after them.", "structure": {"cell": {"a": 6.888, "b": 8.556, "c": 11.21, "alpha": 109.78, "beta": 105.17, "gamma": 90.19}, "sites": [["C", "2i", 0.0223, 0.1942, 0.2511], ["C", "2i", 0.0432, 0.1184, 0.4448], ["C", "2i", 0.0596, 0.0407, 0.6388], ["C", "2i", 0.0765, 0.9603, 0.8296], ["C", "2i", 0.0868, 0.2366, 0.3896], ["C", "2i", 0.1029, 0.1588, 0.5835], ["C", "2i", 0.1193, 0.0816, 0.7775], ["C", "2i", 0.1944, 0.3932, 0.4756], ["C", "2i", 0.2078, 0.3174, 0.6673], ["C", "2i", 0.221, 0.2417, 0.8589], ["C", "2i", 0.2531, 0.4323, 0.6095], ["C", "2i", 0.2643, 0.3555, 0.8053], ["C", "2i", 0.2848, 0.8073, 0.1238], ["C", "2i", 0.3971, 0.8506, 0.4087], ["C", "2i", 0.3963, 0.9522, 0.2257], ["C", "2i", 0.445, 0.0766, 0.1781], ["C", "2i", 0.4458, 0.8752, 0.5398], ["C", "2i", 0.4476, 0.9746, 0.3599], ["H", "2i", 0.0511, 0.2854, 0.2084], ["H", "2i", 0.1261, 0.9909, 0.9357], ["H", "2i", 0.2279, 0.482, 0.4322], ["H", "2i", 0.2652, 0.2729, 0.965], ["H", "2i", 0.334, 0.5524, 0.6747], ["H", "2i", 0.3412, 0.4776, 0.8689], ["N", "2i", 0.1901, 0.6961, 0.0346], ["N", "2i", 0.4801, 0.1735, 0.1332], ["F", "2i", 0.2977, 0.7058, 0.3238], ["F", "2i", 0.39, 0.7527, 0.5754]], "relaxed_in": "r²SCAN+rVV10", "starting_structure": "a measured one from the Crystallography Open Database"}, "values": {"refractive_index_at_long_wavelengths": 2.53, "electronic_permittivity": 6.43, "refractive_index_at_589_nm": 1.24, "refractive_index_at_589_nm_by_polarisation": {"at 19° from c": 0.02, "at 15° from a": 1.42, "at 19° from b": 2.58}, "birefringence_at_long_wavelengths": 0.82, "birefringence_at_589_nm": 2.564, "abbe_number": null, "onset_of_direct_absorption_at_1_per_μm_eV": 0.79, "onset_above_band_gap_eV": 0.01, "onset_of_direct_absorption_at_10_per_μm_eV": 0.84, "direct_absorption_at_589_nm_per_μm": 1.6, "efficiency_of_an_ideal_solar_cell_0.5_μm_thick_by_direct_absorption_percent": 18.9}, "ground_state": {"method": "r²SCAN+rVV10", "program": "dft", "energy_above_hull_meV_per_atom": 357, "magnetic_order": "none"}, "notes_on_the_results": {"notes": ["Every transition is moved up by 0.26 eV, which makes the least direct gap 0.79 eV, as in HSE06. That is also its band gap, to within 0.02 eV.", "The transition across r²SCAN+rVV10's least direct gap, at the zone-boundary point k = (0, 0.5, 0), is weak: its Kane energy 2|p|²/m is 0.23 eV, as a mean over polarisations. The first transition at that point whose mean Kane energy is 1 eV or more lies 0.94 eV higher. But absorption is strong just above that gap, so the transition across the least direct gap doesn't describe the edge.", "Some polarisation reaches 1 per μm at 0.79 eV, and each has done so by 1.69 eV. But they don't all reach it at once until 3.95 eV.", "Up to 8 eV, the mean ε₂, smoothed by 0.1 eV, has 8 peaks, of which the lowest in energy and the most prominent are 4.3 at 0.9 eV, 14 at 1.8 eV, 12 at 3.3 eV and 4.5 at 5.8 eV.", "Light of 589 nm lies above the direct gap, so the index there is the real part of a complex one, which we haven't tested and which can change fast with the wavelength. The mean index rises by 1.9349 from 656 to 486 nm, for an Abbe number of 0.1, which doesn't count, since the crystal absorbs at or near those wavelengths.", "Sunlight (AM1.5G) offers 56.1 mA/cm² above the band gap of 0.77 eV, of which a film 500 nm thick on a mirror, with no reflection at its front, absorbs 42.2. With only the radiative loss of a perfect absorber with that gap, a film's efficiency would be 18.9%.", "The remaining notes are on the crystal's structure and ground state.", "In our tests on crystals of molecules, so narrow a gap in r²SCAN+rVV10 was typically 25 to 40% narrower than HSE06's, which may itself be too narrow."]}, "run_times": {"this_property": ["HSE06 single point with band energies (56 atoms, 20 k-points, bands at 6 k-points): 31 s on 32 vCPUs (Intel Xeon).", "r²SCAN+rVV10 single point with independent-particle optics (56 atoms, 60 k-points, 243 bands, k·p interpolation between the k-points): 65 s on 16 vCPUs (AMD EPYC).", "r²SCAN+rVV10 single point with independent-particle optics (56 atoms, 60 k-points, 1 k-point for the optics, 68 empty bands): 1.9 min on 16 vCPUs (Intel Xeon).", "Together these used 65 vCPU-minutes."]}}